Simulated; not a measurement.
{"series": "SiHCl3* → SiHCl2* + Cl* on NiSi₂(111)", "what_changes": "the layer that covers the face", "about": "These values are gathered from the members' own records, and the series may have further members that aren't given here. A pair of members is compared in the methods that have both. The methods disagree on it if two put it in opposite orders, each by more than any stated margin, and it's otherwise too close to tell if one is within that margin. Signs are counted likewise. A percentage is null where the mean size is within the margin. Agreement between methods doesn't show that they're right.", "quantities": [{"quantity": "the top above the free molecule, in eV", "methods_and_checks": ["Plane-wave PAW DFT. rev-vdW-DF2 made the structures and vibrations, from starts that learned potentials proposed, and r²SCAN+rVV10, optB88-vdW and RPBE are single points on those structures. optB88-vdW is close kin to rev-vdW-DF2, so their agreement shows little. RPBE has no dispersion, so it binds large fragments too weakly, to the slab and to each other. A star marks what is adsorbed. Energies are electronic, with no zero-point energy unless they say so. PET-MAD ran with D3 dispersion. A covered cell keeps its whole layer, and no barrier to getting through that is counted. Against 15 barriers of small molecules on Ru, Rh, Ir and NiAl, derived from measurements (three are those of functionals that match molecular beams, one of them RPBE), the mean absolute error was 0.41 eV (46% of the mean size) in rev-vdW-DF2, 0.50 (55%) in r²SCAN+rVV10, 0.35 (39%) in optB88-vdW and 0.16 (18%) in RPBE. On average rev-vdW-DF2 put the 7 from the gas 0.56 eV (77%) too low, the 5 splittings on the surface 0.29 eV (31%) too low and the 3 recombinations 0.28 eV (22%) too high. In rev-vdW-DF2, 29 differences between them of over 0.2 eV (0.87 on average) were 58% off, and 86% had the right sign. So rev-vdW-DF2 missed our pass mark (0.2 eV and 25%, with differences under 50% off and 85% right in sign). RPBE met it. Trends between faces are barely tested. No measured case had a halogen, a precursor or a large ligand, or was on Mo or a silicide. That check is of clean faces. Among spectators only two values were checked, water's binding among O on Ru and CO's barrier to burning among O on Rh (with 0.44 of a layer, against the measured 0.5), and the mean absolute error was 0.18 eV (20% of the mean size) in rev-vdW-DF2, 0.33 (37%) in r²SCAN+rVV10, 0.18 (21%) in optB88-vdW and 0.27 (30%) in RPBE. These are too few for a pass."], "members": [{"member": "none", "rev-vdW-DF2": 0.1, "r²SCAN+rVV10": 0.23, "optB88-vdW": -0.01, "RPBE": 1.1}, {"member": "PF3*, 2 in the cell, or 1.7 a nm²", "note": "The reactants are still whole on both sides of this saddle, so it only changes how they're bound. Its own record lists doubts.", "rev-vdW-DF2": 0.02, "r²SCAN+rVV10": 0.14, "optB88-vdW": -0.14, "RPBE": 0.97}, {"member": "Cl*, 10 in the cell, or 8.7 a nm²", "note": "Its own record lists doubts. ", "rev-vdW-DF2": 2.52, "r²SCAN+rVV10": 2.82, "optB88-vdW": 2.45, "RPBE": 4.55}, {"member": "Ni*, 18 in the cell, or 15.6 a nm²", "rev-vdW-DF2": -1.25, "r²SCAN+rVV10": -1.53, "optB88-vdW": -1.1, "RPBE": -0.07}, {"member": "Si*, 18 in the cell, or 15.6 a nm²", "note": "The saddle's mode hardly changes the reacting Si–Cl distance, so it's mainly another motion, such as a turn, a slide or an approach to the slab. Its own record lists doubts.", "rev-vdW-DF2": 0.07, "r²SCAN+rVV10": 0.15, "optB88-vdW": 0.0, "RPBE": 1.1}], "agreement": {"margin": 0.05, "all methods but RPBE": {"on_each_member's_sign": {"agree": 2, "disagree": 1, "too_close_to_tell": 2}, "on_each_pair's_order": {"agree": 8, "disagree": 0, "too_close_to_tell": 2}}, "all methods": {"on_each_member's_sign": {"agree": 2, "disagree": 1, "too_close_to_tell": 2}, "on_each_pair's_order": {"agree": 8, "disagree": 0, "too_close_to_tell": 2}}, "r²SCAN+rVV10 against rev-vdW-DF2": {"on_each_member's_sign": {"agree": 4, "disagree": 0, "too_close_to_tell": 1}, "on_each_pair's_order": {"agree": 8, "disagree": 0, "too_close_to_tell": 2}, "mean_difference": 0.07, "mean_absolute_difference_as_percent_of_the_mean_size": 23.0, "mean_absolute_difference_in_changes_between_members_as_percent_of_their_mean_size": 15.9}, "optB88-vdW against rev-vdW-DF2": {"on_each_member's_sign": {"agree": 2, "disagree": 0, "too_close_to_tell": 3}, "on_each_pair's_order": {"agree": 8, "disagree": 0, "too_close_to_tell": 2}, "mean_difference": -0.052, "mean_absolute_difference_as_percent_of_the_mean_size": 14.1, "mean_absolute_difference_in_changes_between_members_as_percent_of_their_mean_size": 8.7}, "RPBE against rev-vdW-DF2": {"on_each_member's_sign": {"agree": 4, "disagree": 0, "too_close_to_tell": 1}, "on_each_pair's_order": {"agree": 8, "disagree": 0, "too_close_to_tell": 2}, "mean_difference": 1.24, "mean_absolute_difference_as_percent_of_the_mean_size": 156.3, "mean_absolute_difference_in_changes_between_members_as_percent_of_their_mean_size": 30.7}}}]}